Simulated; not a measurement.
{"formula": "CsKWF6", "space_group": "P-31c", "property": "relaxed structure and formation energy", "method": {"name": "r²SCAN+U (U = 3 eV on W)", "program": "dft", "known_error": "On oxides and halides with a U in our tests, it missed measured formation enthalpies by 0.03 eV per atom and volumes by 1% on average. Its competing phases and elements may have used any of our builds. Put on one zero, their energies agreed within 0.13 meV per atom in nine of ten, but about one magnetic run in fifty ended in another state."}, "notes": ["A learned potential took the relaxation's first steps, and DFT finished it. No distortion of lower symmetry was looked for, except any that an order of spins or orbitals brings, so the crystal may be unstable against one.", "The values with spin–orbit coupling rest on a further run, with no atom moved and the spins started along c. All the others leave it out.", "The hull is built from a list of measured and predicted phases of these elements, in the same method. Most of those were relaxed by a learned potential and then loosely by DFT, which in a few left the potential's cell as it was.", "The energies of the metals with a U, and of O₂, F₂ and Cl₂, each have a shift that is fitted to measured formation enthalpies.", "In our tests on fluorides of Cr and Co, the method favoured the metal's higher valence by about 0.2 eV per metal atom, which bears on the energy above the hull.", "The formation energy is relative to bcc Cs, bcc K, W's fitted energy and F₂'s fitted energy.", "Our list of phases has no other structure of this formula, so none was compared.", "The formation energy isn't corrected for spin–orbit coupling.", "The gap in r²SCAN+U may be too narrow, but a U on Mo or W can also open a gap in a crystal that is really a metal.", "The magnetic orders were compared without spin–orbit coupling, which is strong on W, and can change which is lowest.", "r²SCAN+U can choose the wrong magnetic order, or give one to a crystal that really has none."], "caution": "Some of these results are doubtful; see the notes after them.", "values": {"formation_energy_eV_per_atom": -2.935, "energy_above_hull_meV_per_atom": 36, "band_gap_eV": 2.32, "gap_is_direct": true, "least_direct_gap_eV": 2.32, "density_g_per_cm3": 3.8, "volume_Å3_per_atom": 22.8, "magnetic_order": "ferromagnetic", "kind_of_order_is_decided_in_this_method": false, "net_moment_μB_per_formula_unit": 2.0, "band_gap_with_spin_orbit_eV": 2.24, "dimensions_of_bonding": 3, "is_polar": false, "nearest_neighbours_Å": {"W–F": 1.98, "K–F": 2.65, "Cs–F": 3.02}, "neighbours": {"Cs": "6 F at 3.02 Å [CsF₆ octahedron]", "K": "6 F at 2.65 Å", "W": "6 F at 1.98 Å [WF₆ octahedron]", "F": "1 W at 1.98 Å, 1 K at 2.65 Å and 1 Cs at 3.02 Å"}, "shortest_distances_of_other_pairs_Å": {"K–W": 3.67}, "lowest_mixture_of_other_formulas": [{"formula": "Cs2WF6", "space_group": "P-3m1", "share_of_atoms": 0.5, "formation_energy_eV_per_atom": -2.988, "structure_is_from": "our own calculations"}, {"formula": "K2WF7", "space_group": "P2_1/c", "share_of_atoms": 0.318, "formation_energy_eV_per_atom": -3.019, "structure_is_by_analogy": true}, {"formula": "K3WF7", "space_group": "Cm", "share_of_atoms": 0.175, "formation_energy_eV_per_atom": -2.971, "structure_is_from": "Alexandria"}, {"formula": "W", "share_of_atoms": 0.008}], "energy_above_that_mixture_meV_per_atom": 36}, "structure": {"cell": {"a": 6.354, "c": 11.736}, "sites": [["Cs", "2b", 0, 0, 0], ["K", "2c", "1/3", "2/3", 0.25], ["W", "2d", "2/3", "1/3", 0.25], ["F", "12i", 0.0767, 0.4152, 0.6519]], "relaxed_in": "r²SCAN+U (U = 3 eV on W)", "before_relaxation": {"source": "a calculated one from the Alexandria database", "space_group": "P-31c", "cell": {"a": 6.556, "c": 11.108}, "sites": [["Cs", "2b", 0, 0, 0], ["K", "2c", "1/3", "2/3", 0.25], ["W", "2d", "2/3", "1/3", 0.25], ["F", "12i", 0.0763, 0.4169, 0.6461]]}}, "notes_on_the_results": {"notes": ["The lowest orders that were compared lie within 1 meV per magnetic atom of each other, so in this method the crystal would order only below about 10 K, if at all, unless other pairs of spins couple more strongly.", "The lowest calculated mixture of competing phases rests on the fitted energy of W, with which that metal's compounds are usually off by 0.1 eV for each of its atoms, and seldom by over 0.3. Alloys and other metal-rich compounds of W are left out in r²SCAN+U, and one of them might lower the mixture.", "The magnetic order is undecided, since the lowest states are too close to rank with confidence.", "The gap depends on the order: in r²SCAN+U and on the same k-points, another state, with opposed spins and no net moment, has a gap that is 0.05 eV wider.", "Occupations of the d shells' natural orbitals, out of 1 for each spin, with U = 3 eV on W: W, majority 0.98 × 2, 0.27 × 2, 0.19 and minority 0.25 × 2, 0.16, 0.14 × 2.", "The electrons with a U may settle in several states, and this is the lowest that a search found in this cell.", "The band gap is direct, at Γ. Both edges of the gap belong to the majority spin."]}, "run_times": {"relaxation_and_ground_state": ["The learned potential PET-MAD, first guess at the structure, which DFT may not use (18 atoms): 15 s on 4 vCPUs (AMD EPYC).", "r²SCAN+U single point, 7 runs (spin-polarised): from 14 s (18 atoms, 18 k-points, light settings) to 24 s (36 atoms, 9 k-points, light settings) on 4 vCPUs (Intel Xeon), summing to 2.3 min.", "r²SCAN+U single point, 5 runs (spin-polarised): from 11 s to 32 s (both of those: 36 atoms, 16 k-points, light settings) on 16 vCPUs, summing to 2.0 min.", "r²SCAN+U search for the lowest filling of the orbitals, 2 runs (18 atoms, 12 k-points, spin-polarised, light settings): 17 s to 1.9 min each on 4 vCPUs (Intel Xeon).", "r²SCAN+U relaxation (18 atoms, 32 k-points, spin-polarised, 6 steps): 11 s on 16 vCPUs (Intel Xeon).", "r²SCAN+U single point (18 atoms, 18 k-points, light settings): 21 s on 4 vCPUs (Intel Xeon).", "r²SCAN+U single point with band energies, 2 runs (18 atoms, 144 k-points, spin-polarised): 19 s (bands at 3 k-points) and 21 s (bands at 38 k-points) on 16 vCPUs (Intel Xeon).", "r²SCAN+U single point with band energies (18 atoms, 18 k-points, bands at 7 k-points, spin-polarised): 19 s on 4 vCPUs (Intel Xeon).", "r²SCAN+U+SOC single point with band energies (18 atoms, 18 k-points, bands at 7 k-points): 10 s on 16 vCPUs (AMD EPYC).", "Together these used 69 vCPU-minutes."]}}